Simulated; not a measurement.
{"formula": "BaMgZn2Si2", "space_group": "P-3m1", "property": "Bader charges", "method": {"name": "r²SCAN, with Bader's analysis of the density", "program": "our DFT code", "known_error": "In our tests on over 100 crystals, our DFT code's and VASP's mean charges of an element differed by 0.01 e in the median, and by about 0.3 e at most, in perchlorates, where our DFT code's match a calculation with all the electrons."}, "notes": ["A Bader charge is not an oxidation state: in a salt it's usually smaller, and in an alloy it also counts how the atoms share the space.", "Our own script averages the atoms' charges, and gives any maximum of the density on a bond between two like atoms of a non-metal or metalloid to those atoms.", "Electrons between the atoms, as in an electride, count as an atom's unless the density has a maximum there."], "values": {"mean_charges_e": {"Ba": 1.2, "Mg": 1.61, "Zn": -0.26, "Si": -1.15}, "mean_basin_volumes_Å3": {"Ba": 27.6, "Mg": 6.3, "Zn": 19.2, "Si": 27.7}}, "structure": {"cell": {"a": 4.252, "c": 8.154}, "sites": [["Ba", "1a", 0, 0, 0], ["Mg", "1b", 0, 0, 0.5], ["Zn", "2d", "1/3", "2/3", 0.3221], ["Si", "2d", "1/3", "2/3", 0.7151]], "relaxed_in": "r²SCAN", "starting_structure": "a calculated one from the Alexandria database"}, "ground_state": {"method": "r²SCAN", "program": "our DFT code", "energy_above_hull_meV_per_atom": 52, "magnetic_order": "none"}, "run_times": {"this_property": ["Our DFT code, r²SCAN single point with Bader charges (6 atoms, 882 k-points): 14 s on 4 vCPUs (AMD EPYC)."]}}